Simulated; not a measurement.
{"formula": "Rb6O(AsO4)Cl", "space_group": "F-43m", "property": "refractive index and optical absorption", "method": {"name": "r²SCAN+rVV10 by independent particles, moved to HSE06's gap, without excitons, local fields, phonons or spin–orbit coupling", "program": "dft", "known_error": "In our tests on 54 crystals with direct gaps over 1.2 eV, it missed the refractive index measured below the gap by 3% on average, while Abbe numbers were about a quarter too high, and absorption near the edge was often only half the measured."}, "notes": ["The onsets share the error of HSE06's gap. In our tests on 150 semiconductors to which it gave 1 to 4 eV, HSE06 missed the measured gap by 0.3 eV on average, and was up to about 1 eV too narrow in ionic ones.", "The remaining notes are on the crystal's structure and ground state.", "The gap in r²SCAN+rVV10 is typically 20 to 30% too narrow, by our tests."], "values": {"refractive_index_at_long_wavelengths": 1.61, "electronic_permittivity": 2.59, "refractive_index_at_589_nm": 1.65, "abbe_number": 17, "onset_of_direct_absorption_at_1_per_μm_eV": 2.97, "onset_above_band_gap_eV": 0.1, "onset_of_direct_absorption_at_10_per_μm_eV": 4.04, "direct_absorption_at_589_nm_per_μm": 0, "efficiency_of_an_ideal_solar_cell_0.5_μm_thick_by_direct_absorption_percent": 4.5}, "structure": {"cell": {"a": 11.068}, "sites": [["Rb", "24f", 0.24, 0, 0], ["As", "4c", 0.25, 0.25, 0.25], ["O", "4a", 0, 0, 0], ["O", "16e", 0.3386, 0.3386, 0.3386], ["Cl", "4d", 0.75, 0.75, 0.75]], "relaxed_in": "r²SCAN+rVV10", "starting_structure": "a calculated one, made by putting other elements into a structure from the Materials Project or the Crystallography Open Database and relaxing it with the learned potential PET-OMat"}, "ground_state": {"method": "r²SCAN+rVV10", "program": "dft", "energy_above_hull_meV_per_atom": 67, "magnetic_order": "none"}, "notes_on_the_results": {"notes": ["Every transition is moved up by 0.95 eV, which makes the least direct gap 2.93 eV, as in HSE06. The band gap in HSE06 is 2.87 eV, and without phonons nothing is absorbed between the two.", "The transition across r²SCAN+rVV10's least direct gap, at Γ, is weak: its Kane energy 2|p|²/m is 0.62 eV, as a mean over polarisations. That is summed over the 3 transitions within about 0.03 eV of the lowest. The first transition at that point whose mean Kane energy is 1 eV or more lies 2.25 eV higher.", "Up to 10 eV, the mean ε₂, smoothed by 0.1 eV, has 6 peaks, of which the lowest in energy and the most prominent are 1.6 at 4.2 eV, 1.4 at 7.1 eV, 2.1 at 7.9 eV and 2.9 at 8.6 eV.", "Sunlight (AM1.5G) offers 2.6 mA/cm² above the band gap of 2.87 eV, of which a film 500 nm thick on a mirror, with no reflection at its front, absorbs 1.9 by direct transitions. With only the radiative loss of a perfect absorber with that gap, a film's efficiency would be 4.5%."]}, "run_times": {"this_property": ["HSE06 single point with band energies (13 atoms, 3×3×3 k-mesh, bands at 3 k-points): 15 s on 16 vCPUs (AMD EPYC).", "r²SCAN+rVV10 single point with independent-particle optics (13 atoms, 4×4×4 k-mesh, 115 bands, k·p interpolation between the k-points): 19 s on 4 vCPUs (AMD EPYC).", "r²SCAN+rVV10 single point with independent-particle optics (13 atoms, 4×4×4 k-mesh, 1 k-point for the optics, 24 empty bands): 28 s on 4 vCPUs (Intel Xeon).", "Together these used 7.1 vCPU-minutes."]}}